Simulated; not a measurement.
{"formula": "SrMn2(P2O7)2", "space_group": "P-1", "property": "electric field gradients and quadrupole couplings", "method": {"name": "r²SCAN+U (U = 1.7 eV on Mn)", "program": "dft", "known_error": "In our tests on 74 crystals, none a known magnet or with a U, 83 quadrupole couplings lay typically 10% from the measured ones, but small ones can be far off, and in four salts with nearly degenerate d orbitals Fe's Mössbauer splittings were mostly 1.6 to 3 times too large."}, "notes": ["The gradients are for atoms at rest. Vzz is the tensor's principal value of largest size. A coupling is the size of eQVzz/h, for the isotope's tabulated quadrupole moment Q (Stone, IAEA, INDC(NDS)-0833, 2021). A site's number counts its element's sites in the structure's order.", "The gradients are those of the magnetic state, whose order, uneven filling of the orbitals or slight distortion can give a site a gradient or an asymmetry that the structure's symmetry forbids. Where it makes a site's atoms differ, the largest is given. An NQR line leaves out the hyperfine field of that order, which would split it.", "The remaining notes are on the crystal's structure and ground state.", "In our tests on oxides, the gap in r²SCAN with a U missed measured ones by 0.5 eV on average, and was about as often too wide as too narrow.", "r²SCAN+U can choose the wrong magnetic order, or give one to a crystal that really has none."], "caution": "Some of these results are doubtful; see the notes after them.", "structure": {"cell": {"a": 4.778, "b": 7.193, "c": 7.953, "alpha": 87.02, "beta": 85.25, "gamma": 71.02}, "sites": [["Sr", "1a", 0, 0, 0], ["Mn", "1b", 0, 0, 0.5], ["Mn", "1e", 0.5, 0.5, 0], ["P", "2i", 0.0284, 0.3776, 0.2411], ["P", "2i", 0.3933, 0.2249, 0.7043], ["O", "2i", 0.0975, 0.1877, 0.342], ["O", "2i", 0.1164, 0.6459, 0.9194], ["O", "2i", 0.1874, 0.1026, 0.7122], ["O", "2i", 0.2007, 0.4503, 0.6556], ["O", "2i", 0.3114, 0.4281, 0.1991], ["O", "2i", 0.3731, 0.8162, 0.4424], ["O", "2i", 0.4883, 0.7757, 0.1228]], "relaxed_in": "r²SCAN+U (U = 1.7 eV on Mn)", "starting_structure": "a guess, made by putting other elements into another crystal's structure, and relaxing or resizing it with learned potentials"}, "values": {"sites": {"Sr": {"Vzz_1e21_V_per_m2": 7.77, "asymmetry": 0.95, "isotope": "87Sr", "quadrupole_coupling_size_MHz": 57.3, "highest_NQR_line_MHz": 8.81}, "Mn1": {"Vzz_1e21_V_per_m2": -4.17, "asymmetry": 0.56, "Vzz_axis": "at 87° to its shortest bond (to O)", "isotope": "55Mn", "quadrupole_coupling_size_MHz": 33.3, "highest_NQR_line_MHz": 9.48}, "Mn2": {"Vzz_1e21_V_per_m2": -3.19, "asymmetry": 0.28, "Vzz_axis": "at 87° to its shortest bond (to O)", "isotope": "55Mn", "quadrupole_coupling_size_MHz": 25.4, "highest_NQR_line_MHz": 7.52}, "P1": {"Vzz_1e21_V_per_m2": 3.57, "asymmetry": 0.67}, "P2": {"Vzz_1e21_V_per_m2": 6.18, "asymmetry": 0.23}, "O1": {"Vzz_1e21_V_per_m2": 10.7, "asymmetry": 0.24, "isotope": "17O", "quadrupole_coupling_size_MHz": 6.62, "highest_NQR_line_MHz": 1.96}, "O2": {"Vzz_1e21_V_per_m2": 9.75, "asymmetry": 0.63, "isotope": "17O", "quadrupole_coupling_size_MHz": 6.04, "highest_NQR_line_MHz": 1.7}, "O3": {"Vzz_1e21_V_per_m2": 8.65, "asymmetry": 0.23, "isotope": "17O", "quadrupole_coupling_size_MHz": 5.35, "highest_NQR_line_MHz": 1.59}, "O4": {"Vzz_1e21_V_per_m2": 13.7, "asymmetry": 0.43, "isotope": "17O", "quadrupole_coupling_size_MHz": 8.5, "highest_NQR_line_MHz": 2.46}, "O5": {"Vzz_1e21_V_per_m2": 10.4, "asymmetry": 0.34, "isotope": "17O", "quadrupole_coupling_size_MHz": 6.41, "highest_NQR_line_MHz": 1.88}, "O6": {"Vzz_1e21_V_per_m2": 10.8, "asymmetry": 0.36, "isotope": "17O", "quadrupole_coupling_size_MHz": 6.68, "highest_NQR_line_MHz": 1.95}, "O7": {"Vzz_1e21_V_per_m2": 8.64, "asymmetry": 0.46, "isotope": "17O", "quadrupole_coupling_size_MHz": 5.35, "highest_NQR_line_MHz": 1.55}}}, "ground_state": {"method": "r²SCAN+U", "program": "dft", "energy_above_hull_meV_per_atom": 0, "magnetic_order": "antiferromagnetic"}, "notes_on_the_results": {"notes": ["By Löwdin's projections, Mn1's d orbitals hold 4.91 electrons, and dxy + dx²−y² − (dxz + dyz)/2 − dz² is −0.46, with z along the axis of Vzz; Mn2's d orbitals hold 4.94 electrons, and dxy + dx²−y² − (dxz + dyz)/2 − dz² is −0.44, with z along the axis of Vzz. These counts move charge from anions to cations, so they compare only between sites with like neighbours, and to about 0.03 electron. A positive imbalance makes Vzz more positive, but uneven p orbitals, which aren't counted, often outweigh it.", "Where the asymmetry is near 1, Vzz's sign and axis say little.", "The remaining notes are on the crystal's structure and ground state.", "The electrons with a U may settle in several states, and this is the lowest that a search found in this cell."]}, "run_times": {"this_property": ["r²SCAN+U single point with electric field gradients (42 atoms, 84 k-points, spin-polarised): 1.8 min on 16 vCPUs (AMD EPYC).", "r²SCAN+U single point (42 atoms, 84 k-points, spin-polarised): 2.1 min on 16 vCPUs (AMD EPYC).", "Together these used 62 vCPU-minutes."]}}